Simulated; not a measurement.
{"formula": "NaGdCl4", "space_group": "P-1", "property": "refractive index and optical absorption", "method": {"name": "r²SCAN+rVV10 by independent particles, moved to HSE06's gap, without excitons, local fields, phonons or spin–orbit coupling", "program": "dft", "known_error": "We have no test on magnets, and in our tests on 54 other crystals with direct gaps over 1.2 eV, it missed the refractive index measured below the gap by 3% on average."}, "notes": ["In a magnet one shift for all transitions is crude, and those within an ion's own shell, which colour many such crystals, are missing. r²SCAN+rVV10 misplaces the f levels of Gd, so the transitions from or to them are unreliable.", "The onsets rest on HSE06's gap, which is too narrow in such halides, and leave out excitons, which lower a real edge and so take back part of that error. In our tests on five, that gap lay from 1.5 eV under the measured edge of absorption to 0.3 above it.", "The remaining notes are on the crystal's structure and ground state.", "The gap of a halide in r²SCAN+rVV10 is typically 25 to 35% too narrow, by our tests.", "r²SCAN+rVV10 can choose the wrong magnetic order, or give one to a crystal that really has none."], "caution": "The crystal's structure or ground state is in some doubt; see the notes after the results.", "values": {"refractive_index_at_long_wavelengths": 1.73, "electronic_permittivity": 2.99, "refractive_index_at_589_nm": 1.75, "refractive_index_at_589_nm_by_polarisation": {"at 25° from b": 1.73, "at 43° from a": 1.75, "at 27° from c": 1.76}, "birefringence_at_long_wavelengths": 0.028, "birefringence_at_589_nm": 0.03, "abbe_number": 49, "onset_of_direct_absorption_at_1_per_μm_eV": 5.92, "onset_above_band_gap_eV": 0.16, "onset_of_direct_absorption_at_10_per_μm_eV": 6.08, "direct_absorption_at_589_nm_per_μm": 0, "efficiency_of_an_ideal_solar_cell_0.5_μm_thick_by_direct_absorption_percent": 0.0}, "structure": {"cell": {"a": 6.517, "b": 6.684, "c": 6.936, "alpha": 89.78, "beta": 88.49, "gamma": 80.25}, "sites": [["Na", "2i", 0.2234, 0.1899, 0.0434], ["Gd", "2i", 0.2114, 0.7014, 0.443], ["Cl", "2i", 0.0589, 0.497, 0.7504], ["Cl", "2i", 0.0861, -0.0042, 0.7177], ["Cl", "2i", 0.3987, 0.7833, 0.1233], ["Cl", "2i", 0.4221, 0.3032, 0.3836]], "relaxed_in": "r²SCAN+rVV10", "starting_structure": "a calculated one from the Materials Project"}, "ground_state": {"method": "r²SCAN+rVV10", "program": "dft", "energy_above_hull_meV_per_atom": 8, "magnetic_order": "antiferromagnetic", "kind_of_order_is_decided_in_this_method": false}, "notes_on_the_results": {"notes": ["Every transition is moved up by 1.93 eV, which makes the least direct gap 5.84 eV, as in HSE06. The band gap in HSE06 is 5.77 eV, and without phonons nothing is absorbed between the two.", "The transition across r²SCAN+rVV10's least direct gap is forbidden or nearly so: its Kane energy 2|p|²/m is under 0.01 eV. The first transition at that point whose mean Kane energy is 1 eV or more lies 2.48 eV higher.", "The polarisations' onsets lie close together: their spread, from where one reaches 1 per μm to where all do, is 0.01 eV.", "Up to 13 eV, the mean ε₂, smoothed, has peaks of 0.62 at 6.2 eV and 4.5 at 10.4 eV.", "The remaining notes are on the crystal's structure and ground state.", "The magnetic order is undecided, since the lowest states are too close to rank with confidence."]}, "run_times": {"this_property": ["HSE06 single point with band energies (24 atoms, 12 k-points, bands at 7 k-points, spin-polarised): 63 s on 16 vCPUs (AMD EPYC).", "r²SCAN+rVV10 single point with independent-particle optics, 2 runs (24 atoms, 72 k-points, spin-polarised): 58 s (1 k-point for the optics, 103 empty bands) and 37 min (157 empty bands) on 16 vCPUs (AMD EPYC).", "Together these used 10 vCPU-hours."]}}